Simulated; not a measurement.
{"formula": "Zr6Co2In", "space_group": "Immm", "property": "orbital make-up of the electronic states", "method": {"name": "r²SCAN, with Löwdin's projections of the states", "program": "our DFT code", "known_error": "In our tests on 61 crystals, our DFT code and VASP agreed within 0.05 eV on a centre and 1 point on a share nine times in ten, but another choice of orbitals often changes a share by 10 to 60% of itself, and typically moves a centre by 0.1 eV, or by 0.3 for an early metal's d and 0.7 for a metal's p."}, "notes": ["Our DFT code projects the states on free atoms' orbitals, made orthogonal by Löwdin's method, and our own script averages over energy, so counts and shares are approximate.", "A shell's centre is the mean energy of the middle 80% of its filled states, over all its element's atoms, and its marks are the means around their 10% and 90% points. Its count includes its share of the bonds, so a formally empty shell has one too.", "Energies are from the Fermi level, and states are counted down to −12 eV, or −17 for Zr 4d, In 5s and In 5p. A shell may have gaps between its marks, so its centre is a mean and needn't be a level. Weight in a distant band can pull a mark far out, and the centre too.", "Densities of states are of both spins, and are converged to about 5%, except beside narrow peaks and in dips. Those at the Fermi level are averaged over about 0.1 eV, so beside a steep edge they take in its tail.", "The rest of the states lies in shells that aren't named, such as most elements' outer s, or in no orbital, as between the atoms. Most metals' empty p shells aren't projected on, so their neighbours' counts and shares take in part of that weight.", "These states are calculated without spin–orbit coupling, which would split In 5p.", "The remaining notes are on the crystal's structure and ground state.", "r²SCAN puts the magnetic metals Cr, Fe and Co too low in energy beside many of their compounds, so one that has been made can seem unstable, most of all where that element is among its competing phases.", "r²SCAN can give a metal moments that are too large, or that the real one lacks, and can choose the wrong order."], "values": {"filled_shells": {"Zr 4d": {"electrons_per_atom": 3.1, "centre_eV": -1.73, "lower_mark_eV": -3.6, "upper_mark_eV": -0.3}, "Co 3d": {"electrons_per_atom": 7.8, "centre_eV": -2.1, "lower_mark_eV": -3.1, "upper_mark_eV": -0.9}, "In 5s": {"electrons_per_atom": 1.2, "centre_eV": -6.31, "lower_mark_eV": -7.2, "upper_mark_eV": -3.3}, "In 5p": {"electrons_per_atom": 2.6, "centre_eV": -2.35, "lower_mark_eV": -4.2, "upper_mark_eV": -0.7}}, "states_at_the_fermi_level_per_eV_per_atom": 0.85, "mean_states_per_eV_per_atom_in_ranges_from_the_fermi_level": {"−1.5 to 0 eV": 1.06, "−0.3 to 0 eV": 0.97, "0 to 0.3 eV": 1.07, "0 to 1.5 eV": 1.12}, "shares_at_the_fermi_level_percent": {"Zr 4d": 74, "Co 3d": 13, "In 5p": 3, "the rest": 11}, "states_at_the_fermi_level_per_eV_per_atom_of_its_element": {"Zr 4d": 0.94, "Co 3d": 0.48, "In 5s": 0.014, "In 5p": 0.21}}, "structure": {"cell": {"a": 8.554, "b": 8.73, "c": 9.811}, "sites": [["Zr", "8l", 0, 0.2921, 0.2347], ["Zr", "8m", 0.1923, 0, 0.1742], ["Zr", "8n", 0.3018, 0.316, 0], ["Co", "4g", 0, 0.1526, 0], ["Co", "4i", 0, 0, 0.3718], ["In", "2b", 0, 0.5, 0.5], ["In", "2d", 0.5, 0, 0.5]], "relaxed_in": "r²SCAN", "starting_structure": "a calculated one from the Alexandria database"}, "ground_state": {"method": "r²SCAN", "program": "our DFT code", "energy_above_hull_meV_per_atom": 104, "magnetic_order": "antiferromagnetic"}, "notes_on_the_results": {"notes": ["Within 1.5 eV of the Fermi level the density of states, per eV and atom and averaged over about 0.1 eV, is highest (1.63) at +0.40 eV. Within 1.5 eV of the Fermi level it is lowest (0.64) at the upper end of that range."]}, "run_times": {"this_property": ["Our DFT code, r²SCAN single point with density of states (18 atoms, 6×6×6 k-mesh, 11×11×11 k-mesh for the density of states, spin-polarised): 20 min on 16 vCPUs (Intel Xeon)."]}}